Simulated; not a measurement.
{"material": "Cu(111) on HfO₂(001) (baddeleyite structure)", "family": "metal films on oxides and halides", "design": {"metal": "Cu(111)", "substrate": "HfO2(001)"}, "interface": "Cu(111) on HfO₂(001) (baddeleyite structure)", "metal_structure": "fcc", "model": "A clean film on a clean face, at 0 K. It is strained to a common cell with at least six of its atoms to a layer, and never to a smaller one or a multiple of that, even where the two lattices match, so it usually meets the face at many different sites. The work of adhesion is the work to part them, or twice the metal's surface energy if that is less. The contact angle follows from it by the Young–Dupré equation.", "method": "r²SCAN+rVV10 with PAW at 450 eV, in the DFT code. The learned potential PET-MAD searched for the face's reconstruction and the film's placing, and DFT relaxed the lowest that it found, with the ceramic's lower half held and the film's outer layers rigid. There is no dipole correction. Each material's crystal and surface energy, and an insulator's band edges, were calculated once beforehand, and aren't among this design's timed runs.", "check_against_measurements": {"summary": "The work of adhesion was compared with published wetting, mostly read at second hand (Harding 1970, Ogino 1973, Li 1992, Gladkikh 2015, and others). Nearly all is of liquid drops, whose works were divided by 0.78, the median ratio of the liquids' measured tensions to the calculated surface energies. On 46 pairs, changes were 0.73 J/m² off, against 0.84 for predicting none, but changes of substrate alone were no better than predicting none, and Fe, Co and Ni on silica came out about 1 J/m² too low. So the least change is supported only for a change of metal. A single contact angle, fitted to all pairs, does better, at 0.60. Pairs that reacted in the laboratory were left out, though some are allowed here, such as Ti on MgO. The angle was not scored, and the height and the barrier are unchecked. Three pairs that were found later, on Y₂O₃ and BaTiO₃, were missed by 0.4 to 0.6 J/m², and leave those figures nearly as they are. Only 16 of the listed crystals were compared, so the rest are unchecked, as are films of Sb, Bi and compounds.", "properties": {"work of adhesion": {"bar": "missed, with an error in a change of 0.73 J/m² where at most 0.45 was allowed, and 73% of signs right where 80% were needed", "least_change_taken_as_resolved": "0.8 J/m²"}}, "failed": {"a work of adhesion's change between two substrates": "an error in a change of 0.68 J/m², against a bar of 0.45 and 0.60 for predicting no change"}}, "work_of_adhesion_J_per_m2": 1.06, "work_to_part_J_per_m2": 1.06, "work_to_part_before_sides_relax_J_per_m2": 1.28, "work_to_part_by_PET_MAD_J_per_m2": 0.75, "given_back_as_sides_relax_J_per_m2": {"film": 0.06, "ceramic": 0.15}, "contact_angle_degrees": 115, "metal_surface_energy_J_per_m2": 1.85, "ceramic_surface_energy_mean_of_both_faces_J_per_m2": 2.01, "first_layer_above_highest_ceramic_atom_angstrom": 1.75, "first_layer_to_nearest_ceramic_atom": {"Cu–O": {"least_angstrom": 1.97, "mean_angstrom": 2.47, "film_atoms": 15, "film_atoms_near_the_least": 8, "near_means_within_angstrom": 0.35}, "Cu–Hf": {"least_angstrom": 2.78, "mean_angstrom": 3.16, "film_atoms": 15, "film_atoms_near_the_least": 8, "near_means_within_angstrom": 0.35}}, "in_the_top_angstrom_of_a_cell_of_the_bare_face": "2 O and 1 Hf", "area_angstrom2": 79.2, "film_principal_strains": [0.0016, -0.04], "angle_as_laid_between_film_shortest_in_plane_bond_and_face_shortest_repeat_degrees": 16.2, "k_mesh": [4, 3, 1], "electron_barrier_with_HSE06_edges_eV": 1.74, "ceramic_HSE06_gap_on_its_mesh_eV": 5.71, "barrier_range_over_the_middle_atoms_eV": 0.49, "barrier_definition": "The bulk's HSE06 conduction edge, lined up on the electrostatic potential at the slab's middle atoms, less the slab's r²SCAN+rVV10 Fermi level. The range is the span of those atoms' line-ups. That span is between single sites of a thin, relaxed slab, and isn't the mean's error. In 173 test designs the innermost atoms alone moved the mean by at most about 0.25 eV.", "bulk_HSE06_and_r2SCAN_edges_seconds_on_16_CPUs": 60, "crystals": ["HfO₂ is indexed in P21/c, with a = 5.092 Å, b = 5.184 Å, c = 5.259 Å, β = 99.3°, as DFT relaxed it."], "structure_relaxed_by_PET_MAD": {"cell_angstrom": [[5.092, 5.184, 0.0], [-10.185, 5.184, 0.0], [0.0, 0.0, 29.025]], "elements": ["O", "O", "O", "O", "O", "O", "Hf", "Hf", "Hf", "Hf", "Hf", "Hf", "O", "O", "O", "O", "O", "O", "O", "O", "O", "O", "O", "O", "Hf", "Hf", "Hf", "Hf", "Hf", "Hf", "O", "O", "O", "O", "O", "O", "O", "O", "O", "O", "O", "O", "Hf", "Hf", "Hf", "Hf", "Hf", "Hf", "O", "O", "O", "O", "O", "O", "O", "O", "O", "O", "O", "O", "Hf", "Hf", "Hf", "Hf", "Hf", "Hf", "O", "O", "O", "O", "O", "O", "Cu", "Cu", "Cu", "Cu", "Cu", "Cu", "Cu", "Cu", "Cu", "Cu", "Cu", "Cu", "Cu", "Cu", "Cu", "Cu", "Cu", "Cu", "Cu", "Cu", "Cu", "Cu", "Cu", "Cu", "Cu", "Cu", "Cu", "Cu", "Cu", "Cu", "Cu", "Cu", "Cu", "Cu", "Cu", "Cu", "Cu", "Cu", "Cu", "Cu", "Cu", "Cu", "Cu", "Cu", "Cu", "Cu", "Cu", "Cu", "Cu", "Cu", "Cu", "Cu", "Cu", "Cu", "Cu", "Cu", "Cu", "Cu", "Cu", "Cu"], "positions_angstrom": [[-3.605, 6.698, 5.5], [1.488, 1.514, 5.5], [1.488, 6.698, 5.5], [-6.39, 4.166, 5.854], [3.794, 4.166, 5.854], [-1.298, 4.166, 5.854], [-4.824, 5.422, 6.414], [-9.917, 5.422, 6.414], [0.268, 5.422, 6.414], [-2.47, 7.946, 6.657], [2.623, 2.762, 6.657], [-2.47, 2.762, 6.657], [-0.964, 6.73, 7.155], [-6.056, 6.73, 7.155], [-0.964, 1.546, 7.155], [-4.054, 9.055, 7.583], [1.038, 3.871, 7.583], [-4.054, 3.871, 7.583], [-3.684, 6.386, 8.057], [-8.776, 6.386, 8.057], [1.408, 6.386, 8.057], [-6.828, 3.508, 8.587], [3.356, 3.508, 8.587], [-1.736, 3.508, 8.587], [-0.063, 7.555, 8.974], [-5.155, 7.555, 8.974], [-0.063, 2.372, 8.974], [-8.012, 4.947, 9.362], [2.172, 4.947, 9.362], [-2.92, 4.947, 9.362], [-1.264, 6.111, 9.732], [-6.357, 6.111, 9.732], [-1.264, 0.927, 9.732], [-4.505, 9.028, 10.377], [0.587, 3.844, 10.377], [-4.505, 3.844, 10.377], [-4.032, 6.505, 10.72], [1.064, 1.32, 10.706], [1.06, 6.506, 10.709], [-7.251, 4.237, 11.242], [2.94, 4.238, 11.242], [-2.152, 4.25, 11.244], [-0.509, 5.407, 11.608], [-5.602, 5.39, 11.6], [4.588, 5.399, 11.606], [-3.375, 8.007, 12.014], [1.721, 2.823, 12.004], [-3.367, 2.827, 11.997], [-1.676, 6.866, 12.413], [-6.775, 6.837, 12.419], [-1.682, 1.677, 12.396], [-4.886, 9.126, 12.972], [0.226, 3.965, 12.964], [-4.857, 3.957, 12.922], [-4.417, 6.498, 13.49], [0.649, 1.29, 13.424], [0.695, 6.508, 13.463], [-2.514, 8.824, 13.87], [2.584, 3.613, 13.854], [-2.488, 3.631, 13.872], [-0.888, 7.685, 14.233], [-6.07, 7.572, 14.277], [-0.943, 2.408, 14.247], [-8.833, 4.957, 14.639], [1.42, 4.982, 14.646], [-3.582, 5.053, 14.673], [-1.913, 6.21, 15.13], [-7.249, 6.193, 15.138], [3.148, 6.067, 15.084], [-5.009, 3.831, 15.434], [-5.048, 8.819, 15.557], [0.155, 3.599, 15.525], [-1.539, 6.668, 17.145], [0.182, 8.43, 17.308], [-2.197, 9.123, 17.398], [-4.527, 9.874, 17.344], [-6.962, 10.625, 17.134], [0.856, 6.061, 17.356], [1.895, 10.161, 17.478], [-0.44, 10.875, 17.341], [-2.786, 11.558, 17.135], [-5.165, 12.236, 17.358], [2.56, 7.793, 17.376], [-3.876, 7.384, 17.3], [-6.241, 8.165, 17.347], [-3.507, 14.023, 17.33], [4.278, 9.456, 17.26], [-0.553, 5.7, 19.342], [1.16, 7.438, 19.411], [-1.202, 8.085, 19.356], [-3.596, 8.805, 19.413], [-5.974, 9.528, 19.384], [-8.325, 10.204, 19.376], [2.894, 9.144, 19.42], [0.467, 9.832, 19.441], [-1.891, 10.544, 19.38], [-4.239, 11.23, 19.373], [-6.627, 11.912, 19.373], [-2.911, 6.41, 19.416], [-0.197, 12.27, 19.392], [-2.563, 12.95, 19.339], [-4.932, 13.661, 19.413], [0.437, 4.675, 21.469], [2.135, 6.403, 21.469], [-0.242, 7.094, 21.469], [-2.618, 7.785, 21.469], [-4.994, 8.476, 21.469], [-7.371, 9.167, 21.469], [3.832, 8.131, 21.469], [1.456, 8.822, 21.469], [-0.92, 9.513, 21.469], [-3.297, 10.204, 21.469], [-5.673, 10.895, 21.469], [3.153, 10.55, 21.469], [0.777, 11.241, 21.469], [-1.6, 11.932, 21.469], [-3.976, 12.623, 21.469], [-1.6, 6.748, 23.525], [0.098, 8.476, 23.525], [-2.278, 9.167, 23.525], [-4.655, 9.859, 23.525], [-7.031, 10.55, 23.525], [0.777, 6.057, 23.525], [1.795, 10.204, 23.525], [-0.581, 10.895, 23.525], [-2.957, 11.587, 23.525], [-5.334, 12.278, 23.525], [2.474, 7.785, 23.525], [-3.976, 7.44, 23.525], [-6.352, 8.131, 23.525], [-3.636, 14.006, 23.525], [4.172, 9.513, 23.525]]}, "structure_relaxed_by_DFT": {"cell_angstrom": [[5.092, 5.184, 0.0], [-10.185, 5.184, 0.0], [0.0, 0.0, 29.025]], "elements": ["O", "O", "O", "O", "O", "O", "Hf", "Hf", "Hf", "Hf", "Hf", "Hf", "O", "O", "O", "O", "O", "O", "O", "O", "O", "O", "O", "O", "Hf", "Hf", "Hf", "Hf", "Hf", "Hf", "O", "O", "O", "O", "O", "O", "O", "O", "O", "O", "O", "O", "Hf", "Hf", "Hf", "Hf", "Hf", "Hf", "O", "O", "O", "O", "O", "O", "O", "O", "O", "O", "O", "O", "Hf", "Hf", "Hf", "Hf", "Hf", "Hf", "O", "O", "O", "O", "O", "O", "Cu", "Cu", "Cu", "Cu", "Cu", "Cu", "Cu", "Cu", "Cu", "Cu", "Cu", "Cu", "Cu", "Cu", "Cu", "Cu", "Cu", "Cu", "Cu", "Cu", "Cu", "Cu", "Cu", "Cu", "Cu", "Cu", "Cu", "Cu", "Cu", "Cu", "Cu", "Cu", "Cu", "Cu", "Cu", "Cu", "Cu", "Cu", "Cu", "Cu", "Cu", "Cu", "Cu", "Cu", "Cu", "Cu", "Cu", "Cu", "Cu", "Cu", "Cu", "Cu", "Cu", "Cu", "Cu", "Cu", "Cu", "Cu", "Cu", "Cu"], "positions_angstrom": [[-3.605, 6.698, 5.5], [1.488, 1.514, 5.5], [1.488, 6.698, 5.5], [-6.39, 4.166, 5.854], [3.794, 4.166, 5.854], [-1.298, 4.166, 5.854], [-4.824, 5.422, 6.414], [-9.917, 5.422, 6.414], [0.268, 5.422, 6.414], [-2.47, 7.946, 6.657], [2.623, 2.762, 6.657], [-2.47, 2.762, 6.657], [-0.964, 6.73, 7.155], [-6.056, 6.73, 7.155], [-0.964, 1.546, 7.155], [-4.054, 9.055, 7.583], [1.038, 3.871, 7.583], [-4.054, 3.871, 7.583], [-3.684, 6.386, 8.057], [-8.776, 6.386, 8.057], [1.408, 6.386, 8.057], [-6.828, 3.508, 8.587], [3.356, 3.508, 8.587], [-1.736, 3.508, 8.587], [-0.063, 7.555, 8.974], [-5.155, 7.555, 8.974], [-0.063, 2.372, 8.974], [-8.012, 4.947, 9.362], [2.172, 4.947, 9.362], [-2.92, 4.947, 9.362], [-1.264, 6.111, 9.732], [-6.357, 6.111, 9.732], [-1.264, 0.927, 9.732], [-4.505, 9.028, 10.377], [0.587, 3.844, 10.377], [-4.505, 3.844, 10.377], [-4.035, 6.512, 10.69], [1.06, 1.327, 10.677], [1.059, 6.513, 10.682], [-7.263, 4.263, 11.238], [2.926, 4.263, 11.239], [-2.166, 4.279, 11.244], [-0.507, 5.423, 11.624], [-5.6, 5.407, 11.616], [4.586, 5.415, 11.62], [-3.377, 8.013, 12.025], [1.713, 2.83, 12.021], [-3.368, 2.832, 12.011], [-1.663, 6.901, 12.36], [-6.774, 6.865, 12.372], [-1.666, 1.717, 12.345], [-4.897, 9.142, 12.947], [0.207, 3.983, 12.953], [-4.87, 3.967, 12.904], [-4.425, 6.505, 13.438], [0.647, 1.304, 13.38], [0.696, 6.521, 13.421], [-2.538, 8.798, 13.867], [2.557, 3.591, 13.852], [-2.522, 3.601, 13.882], [-0.894, 7.688, 14.233], [-6.084, 7.567, 14.276], [-0.95, 2.412, 14.251], [-8.854, 4.96, 14.623], [1.413, 4.996, 14.649], [-3.6, 5.061, 14.665], [-1.904, 6.172, 15.036], [-7.252, 6.157, 15.061], [3.156, 6.032, 14.989], [-5.072, 3.873, 15.403], [-5.07, 8.816, 15.511], [0.166, 3.572, 15.502], [-1.532, 6.661, 17.11], [0.188, 8.406, 17.258], [-2.192, 9.113, 17.356], [-4.523, 9.869, 17.306], [-6.96, 10.591, 17.113], [0.865, 6.037, 17.313], [1.887, 10.152, 17.414], [-0.442, 10.865, 17.283], [-2.802, 11.554, 17.098], [-5.184, 12.221, 17.327], [2.565, 7.774, 17.33], [-3.867, 7.372, 17.258], [-6.244, 8.14, 17.305], [-3.511, 14.007, 17.286], [4.26, 9.454, 17.22], [-0.544, 5.69, 19.307], [1.164, 7.433, 19.363], [-1.2, 8.085, 19.318], [-3.595, 8.796, 19.361], [-5.964, 9.518, 19.336], [-8.32, 10.194, 19.339], [2.892, 9.141, 19.367], [0.472, 9.826, 19.389], [-1.881, 10.541, 19.332], [-4.234, 11.228, 19.338], [-6.627, 11.902, 19.337], [-2.899, 6.399, 19.368], [-0.191, 12.265, 19.345], [-2.561, 12.945, 19.299], [-4.931, 13.655, 19.358], [0.45, 4.669, 21.417], [2.147, 6.397, 21.417], [-0.229, 7.088, 21.417], [-2.606, 7.779, 21.417], [-4.982, 8.47, 21.417], [-7.358, 9.162, 21.417], [3.845, 8.125, 21.417], [1.468, 8.816, 21.417], [-0.908, 9.507, 21.417], [-3.285, 10.198, 21.417], [-5.661, 10.89, 21.417], [3.166, 10.544, 21.417], [0.789, 11.235, 21.417], [-1.587, 11.926, 21.417], [-3.964, 12.618, 21.417], [-1.587, 6.742, 23.473], [0.11, 8.47, 23.473], [-2.266, 9.162, 23.473], [-4.642, 9.853, 23.473], [-7.019, 10.544, 23.473], [0.789, 6.051, 23.473], [1.808, 10.198, 23.473], [-0.569, 10.89, 23.473], [-2.945, 11.581, 23.473], [-5.322, 12.272, 23.473], [2.487, 7.779, 23.473], [-3.964, 7.434, 23.473], [-6.34, 8.125, 23.473], [-3.624, 14.0, 23.473], [4.184, 9.507, 23.473]]}, "run_times": ["search of a film's placings with PET-MAD (132 atoms): 115 s on 16 vCPUs (AMD EPYC).", "r²SCAN+rVV10 relaxation of a slab, 5 runs (60 to 132 atoms): 59 to 597 s each on 16 vCPUs (AMD EPYC, Intel Xeon).", "r²SCAN+rVV10 levels of a slab (132 atoms): 296 s on 16 vCPUs (AMD EPYC)."]}